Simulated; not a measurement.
{"formula": "MgAlF6", "space_group": "Fm-3m", "property": "orbital make-up of the electronic states", "method": {"name": "r²SCAN, with Löwdin's projections of the states", "program": "our DFT code", "known_error": "In our tests on 61 crystals, our DFT code and VASP agreed within 0.05 eV on a centre and 1 point on a share nine times in ten, but another choice of orbitals often changes a share by 10 to 60% of itself, and typically moves a centre by 0.1 eV, or by 0.3 for an early metal's d and 0.7 for a metal's p."}, "notes": ["Our DFT code projects the states on free atoms' orbitals, made orthogonal by Löwdin's method, and our own script averages over energy, so counts and shares are approximate.", "A shell's centre is the mean energy of the middle 80% of its filled states, over all its element's atoms, and its marks are the means around their 10% and 90% points. Its count includes its share of the bonds, so a formally empty shell has one too.", "What a shell has below the lowest energy that is counted, as in the 2s bands of N, O and F, is left out, so its count can be short.", "Energies are from the Fermi level, and states are counted down to −12 eV. A shell may have gaps between its marks, so its centre is a mean and needn't be a level. Weight in a distant band can pull a mark far out, and the centre too.", "Densities of states are of both spins, and are converged to about 5%, except beside narrow peaks and in dips. Those at the Fermi level are averaged over about 0.1 eV, so beside a steep edge they take in its tail.", "Most metals' empty p shells aren't projected on, so their neighbours' counts and shares take in part of that weight.", "The remaining notes are on the crystal's structure and ground state.", "r²SCAN can give a metal moments that are too large, or that the real one lacks, and can choose the wrong order."], "caution": "The crystal's structure or ground state is in some doubt; see the notes after the results.", "values": {"filled_shells": {"Al 3p": {"electrons_per_atom": 0.4, "centre_eV": -2.96, "lower_mark_eV": -3.8, "upper_mark_eV": -1.3}, "F 2p": {"electrons_per_atom": 5.6, "centre_eV": -1.76, "lower_mark_eV": -3.7, "upper_mark_eV": -0.4}}, "states_at_the_fermi_level_per_eV_per_atom": 0.62, "mean_states_per_eV_per_atom_in_ranges_from_the_fermi_level": {"−1.5 to 0 eV": 1.32, "−0.3 to 0 eV": 0.61, "0 to 0.3 eV": 0.42, "0 to 1.5 eV": 0.084}, "shares_at_the_fermi_level_percent": {"F 2p": 100}, "states_at_the_fermi_level_per_eV_per_atom_of_its_element": {"Al 3p": 0.005, "F 2p": 0.82}}, "structure": {"cell": {"a": 7.504}, "sites": [["Mg", "4a", 0, 0, 0], ["Al", "4b", 0.5, 0.5, 0.5], ["F", "24e", 0.2615, 0, 0]], "relaxed_in": "r²SCAN", "starting_structure": "a calculated one from the Alexandria database"}, "ground_state": {"method": "r²SCAN", "program": "our DFT code", "energy_above_hull_meV_per_atom": 119, "magnetic_order": "ferromagnetic"}, "notes_on_the_results": {"notes": ["Within 1.5 eV of the Fermi level the density of states, per eV and atom and averaged over about 0.1 eV, is highest (2.06) at −0.95 eV. It stays above half of that from −1.38 to −0.33 eV. Within 1.5 eV of the Fermi level it is lowest (0.000) at the upper end of that range.", "The remaining notes are on the crystal's structure and ground state.", "The crystal's carriers and moments are those of holes in its anions' p bands. A functional without exact exchange spreads such holes too far, and so can a hybrid on the same symmetric structure. A real crystal would probably trap them, on single anions or in bonds between two, and not be a magnetic metal."]}, "run_times": {"this_property": ["Our DFT code, r²SCAN single point with density of states (8 atoms, 8×8×8 k-mesh, 15×15×15 k-mesh for the density of states, spin-polarised): 10 s on 16 vCPUs (AMD EPYC)."]}}